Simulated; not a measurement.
{"formula": "Ba8IrAu3", "space_group": "C222", "property": "Mössbauer parameters", "of": {"nucleus": "197Au"}, "method": {"name": "r²SCAN", "program": "dft", "known_error": "Those of linear gold(I) were 11 to 38% too small, and those of square-planar gold(III) up to 1.9 mm/s off, most of all where the measured one is near zero."}, "notes": ["Spin–orbit coupling is left out, which can move the gradients at and beside Ir and Au. In our tests it moved some heavy elements' by next to nothing, and Bi's in Bi₂Se₃ by over half.", "The line was fitted to shifts from −1.47 to +2.45 mm/s, so one outside that range may be further off."], "values": {"sites": {"Au1": {"isomer_shift_mm_per_s": null, "quadrupole_splitting_mm_per_s": -0.69, "Vzz_1e21_V_per_m2": -6.04, "asymmetry": 0.7, "Vzz_axis": "along a"}, "Au2": {"isomer_shift_mm_per_s": null, "quadrupole_splitting_mm_per_s": -0.33, "Vzz_1e21_V_per_m2": -3.05, "asymmetry": 0.28, "Vzz_axis": "at 62° to its shortest bond (to Ba)"}}}, "structure": {"cell": {"a": 9.215, "b": 13.503, "c": 9.314}, "sites": [["Ba", "4g", 0, 0.2247, 0], ["Ba", "4h", 0, 0.2412, 0.5], ["Ba", "8l", 0.2323, 0.0074, 0.2335], ["Ir", "2a", 0, 0, 0], ["Au", "2d", 0, 0, 0.5], ["Au", "4k", 0.25, 0.25, 0.2515]], "relaxed_in": "r²SCAN", "starting_structure": "a calculated one from the Alexandria database"}, "ground_state": {"method": "r²SCAN", "program": "dft", "energy_above_hull_meV_per_atom": 0, "magnetic_order": "none"}, "notes_on_the_results": {"notes": ["The parameters are for atoms at rest. Velocities are for the γ ray of 77.3 keV. The splitting has the sign of eQVzz, for the ground level's tabulated quadrupole moment Q of +547 mb (Stone, IAEA, INDC(NDS)-0833, 2021). A site's number counts its element's sites in the structure's order.", "At Au1 the isomer shift comes out as +8.64 mm/s.", "At Au2 the isomer shift comes out as +8.80 mm/s.", "By Löwdin's projections in the DFT code, Au1's d orbitals hold 9.70 electrons, and dxy + dx²−y² − (dxz + dyz)/2 − dz² is −0.02, with z along the axis of Vzz; Au2's d orbitals hold 9.71 electrons, and dxy + dx²−y² − (dxz + dyz)/2 − dz² is −0.01, with z along the axis of Vzz. These counts move charge from anions to cations, so they compare only between sites with like neighbours, and to about 0.03 electron. A positive imbalance makes Vzz more positive, but uneven p orbitals, which aren't counted, often outweigh it.", "The isomer shift is against a source in Pt, from the density at the nucleus by a straight line that is fitted to the measured shifts of 12 sites. It misses those by nearly a fifth of their range, so the shift isn't given as a value."]}, "run_times": {"this_property": ["r²SCAN single point with electric field gradients (12 atoms, 384 k-points): 1.7 min on 4 vCPUs (Intel Xeon).", "r²SCAN single point with electric field gradients on a coarser k-mesh as a check (12 atoms, 180 k-points): 2.1 min on 4 vCPUs (Intel Xeon).", "r²SCAN single point (12 atoms, 180 k-points): 39 s on 16 vCPUs (AMD EPYC).", "Together these used 26 vCPU-minutes."]}}